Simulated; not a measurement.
{"material": "amorphous SiO₂/largely crystalline HfO₂ with an oxide layer of Nb, at 10.9×10¹⁴ cations/cm²", "family": "thinner and thicker dipole layers between amorphous silica and largely crystalline hafnia", "design": {"dopant": "Nb", "codopant": null, "share": 50, "cations": 12}, "added_cations_1e14_per_cm2": {"Nb": 10.88}, "method": "Learned potentials made this structure. NEP89 quenched the two films, and PET-MAD relaxed them, and then, with every mass set to 25 u, melted the middle of the stack at 5000 K, held it at 3200 K for 4.5 ps, cooled it to 1400 K in 9 ps and then to 100 K, and relaxed it. r²SCAN at 500 eV (PAW, Γ point, dipole correction) then relaxed it for up to 12 steps, towards 0.12 eV/Å. Atoms tagged 0 stayed where the potentials put them, and those tagged 2 moved as one body. The undoped stacks' and crystalline oxides' values were calculated beforehand in the DFT code, with the same PAW files. A threshold shift is the vacuum step of a blank, which is the same stack with a layer of HfO₂, less this stack's. The blank's layer has as many cations as this one. What HSE06 adds to the blank is taken from a blank with eight. No cell was tested for whether bonds still join the silica to the hafnia.", "check_against_measurements": "At this dose the method failed its check. With La, Al and Y, mean shifts from the blank were 0.37 V off, where predicting no shift gives 0.29, though the three came out in the measured order. From the stack with no layer, which wasn't the check's zero, they were 0.20 V off. The measured values were interpolated or scaled from other doses, and the other elements and quantities are unchecked at this one. No measured shift was compared for Nb.", "limits": "There is no silicon channel, gate metal or fixed charge, and the layer was put at the interface by hand. The potentials have no explicit long-range electrostatics. PET-MAD's energies favour large dipoles more than r²SCAN's do, so it probably exaggerates differences between layers. The slab's free faces can set its gap. The melt's height is fixed by an assumed volume for each oxide, which the added thickness mostly repeats.", "note": "This is one small glass. Its step scatters from glass to glass by 0.6 to 1.2 V, depending on the layer, so only the mean of many is a prediction. A state's shares are as the DFT code divides it among the atoms, and another division would give other shares.", "zero_of_the_shifts": "The blank only adds HfO₂ to HfO₂, which should shift nothing, yet its vacuum step lies 0.41 ± 0.05 V from that of the stack with no layer, for an unknown cause. So the zero of these shifts is unsure by about that much, and those from the blank were mostly more negative than the measured ones.", "threshold_shift_of_all_cells_V": {"mean": -0.447, "standard_error": 0.063, "cells": 127, "mean_from_the_stack_with_no_layer": -0.03}, "r2SCAN": {"vacuum_step_hafnia_less_silica_eV": -1.481, "slab_gap_eV": 3.293, "highest_filled_state_shares": {"O": 0.96, "Si": 0.0, "Hf": 0.04, "Nb": 0.0}, "lowest_empty_state_shares": {"O": 0.31, "Si": 0.0, "Hf": 0.02, "Nb": 0.66}, "threshold_shift_V": -0.648, "largest_force_left_eV_per_angstrom": 0.732, "dopants": {"Nb": {"effective_coordination_number": 5.0, "oxygen_bond_angstrom": 1.942, "share_of_its_oxygens_on_Si": 0.19, "share_of_its_oxygens_on_Hf": 0.44}}, "Si_O_Si_bridges": 44, "oxygens_on_one_Si": 8, "O_O_bonds": 0}, "structure_from_the_learned_potentials": {"cell_angstrom": [10.5, 10.5, 32.0], "elements": "O Si O O O O O O O O O O O Si Si Si O O Si Si O O O O Si Si O Si Si O Si O Si O O O O Si O Si Si O O O Si O O O O O Si O O O O O O O Si O Si O Si O O Si Si Si Si O O O O Hf O O O Hf O O O Hf O O Hf O O Hf Hf O O Hf O O O O Hf O O O O Hf Hf O Hf O Hf Hf O Hf O O O Hf O O Hf O O Hf O O O Hf Hf O Hf O O O O Hf Hf O O Hf O O O O O Hf O O Nb O O O Nb O O O O O O Nb O O O O O O Nb O O Nb Nb Nb O O O Nb O Nb O O O Nb Nb O O Nb O O O O", "tags": "100110001110111100110010000011100110110001111101011010011110000111001100121121222111221122211111122121222221211212221121221121112212211221112221111111111111111111111111111111111111111111", "positions_angstrom": [[6.111, 8.753, 12.604], [8.002, 7.991, 6.346], [7.133, 3.147, 7.717], [7.842, 6.625, 9.747], [1.784, 5.748, 13.279], [8.863, 3.274, 5.809], [6.727, 7.056, 5.959], [1.797, 2.548, 8.796], [10.268, 6.698, 11.81], [3.246, 6.534, 11.307], [3.805, 4.114, 10.53], [3.029, 1.208, 6.882], [0.697, 9.222, 11.907], [5.398, 10.19, 12.292], [10.054, 2.611, 12.359], [3.302, 6.184, 12.921], [7.755, 9.486, 5.684], [6.931, 1.698, 5.46], [5.017, 4.419, 11.589], [1.68, 10.015, 10.861], [6.109, 5.636, 8.092], [7.339, 0.576, 7.82], [10.5, 2.417, 10.816], [2.779, 5.827, 8.698], [5.842, 5.8, 6.505], [6.678, 1.872, 8.587], [9.803, 2.257, 8.265], [6.895, 0.259, 6.262], [4.268, 8.989, 9.818], [1.804, 3.968, 17.076], [0.637, 5.392, 12.165], [10.271, 7.116, 8.477], [10.006, 3.238, 6.946], [9.426, 4.732, 20.673], [5.914, 3.187, 12.017], [5.298, 10.439, 6.264], [5.952, 5.467, 10.809], [7.053, 2.108, 11.714], [10.113, 4.796, 7.392], [2.876, 5.554, 7.098], [8.895, 7.682, 9.135], [7.176, 1.954, 10.104], [8.456, 2.419, 12.406], [4.93, 10.113, 10.774], [9.903, 8.265, 11.78], [0.357, 1.596, 13.334], [8.03, 8.326, 7.931], [1.298, 4.938, 10.743], [1.516, 6.285, 6.513], [5.74, 7.079, 21.121], [8.385, 7.711, 14.31], [4.183, 9.732, 8.429], [6.53, 0.789, 12.451], [0.881, 2.665, 6.297], [4.234, 6.1, 6.374], [9.256, 8.669, 10.35], [3.805, 7.316, 13.965], [2.708, 8.892, 10.278], [2.774, 5.35, 10.241], [3.01, 3.944, 6.904], [10.464, 6.344, 7.053], [6.355, 4.455, 5.69], [4.367, 0.51, 7.467], [10.286, 4.169, 12.744], [0.845, 0.272, 9.66], [6.251, 6.395, 9.54], [2.219, 2.569, 7.216], [7.271, 3.165, 6.104], [0.45, 1.847, 9.397], [5.232, 7.686, 9.631], [9.401, 7.14, 6.047], [5.075, 1.674, 8.37], [1.85, 10.06, 15.197], [9.123, 10.033, 26.112], [3.882, 9.899, 22.726], [0.222, 9.92, 21.982], [5.623, 8.569, 24.719], [9.27, 5.935, 22.444], [2.123, 0.792, 24.532], [2.124, 3.317, 24.72], [7.374, 0.826, 26.488], [5.014, 1.347, 18.611], [0.242, 1.842, 22.881], [3.738, 4.672, 22.562], [7.372, 7.45, 25.008], [3.872, 6.077, 26.48], [3.024, 8.219, 16.667], [3.748, 3.156, 21.163], [2.124, 10.034, 26.113], [3.874, 8.885, 26.54], [9.121, 0.786, 24.529], [5.554, 0.579, 22.389], [7.266, 1.892, 22.642], [7.542, 4.728, 22.474], [2.384, 9.702, 20.766], [7.404, 9.792, 22.69], [7.561, 3.575, 20.745], [3.874, 0.827, 26.483], [2.124, 8.567, 24.721], [7.49, 7.224, 22.864], [5.624, 6.043, 24.527], [2.066, 5.892, 22.461], [3.873, 2.202, 25.013], [9.123, 3.312, 24.724], [5.623, 4.786, 26.109], [7.37, 3.636, 26.539], [3.872, 7.453, 25.01], [0.347, 3.17, 21.266], [7.372, 8.884, 26.535], [3.956, 8.414, 21.255], [3.937, 1.97, 22.9], [0.375, 3.634, 26.539], [6.487, 10.431, 18.166], [5.624, 10.035, 26.112], [9.125, 8.564, 24.721], [0.371, 6.075, 26.489], [9.0, 0.623, 22.353], [3.87, 7.15, 22.895], [9.127, 6.036, 24.528], [2.075, 0.454, 22.375], [2.118, 6.041, 24.53], [3.874, 3.636, 26.538], [7.388, 5.086, 19.325], [0.74, 8.534, 20.471], [0.373, 7.447, 25.014], [0.3, 6.689, 19.243], [5.624, 5.603, 22.466], [8.82, 9.835, 17.827], [0.374, 8.883, 26.54], [7.373, 6.078, 26.48], [4.735, 1.386, 20.64], [2.123, 4.785, 26.112], [7.372, 2.199, 25.014], [0.402, 7.182, 22.881], [2.023, 1.987, 21.091], [0.374, 2.198, 25.013], [5.623, 3.319, 24.718], [5.721, 9.554, 20.916], [6.842, 2.12, 19.371], [0.4, 4.607, 22.729], [5.626, 0.793, 24.531], [9.123, 4.784, 26.112], [0.371, 0.824, 26.484], [6.817, 7.221, 14.358], [3.738, 3.841, 17.223], [5.608, 4.029, 21.092], [8.494, 8.756, 15.549], [7.344, 4.533, 15.981], [8.158, 0.676, 18.966], [5.884, 7.468, 17.222], [2.431, 0.586, 11.817], [9.114, 7.398, 20.912], [4.517, 5.352, 16.603], [8.88, 8.499, 12.999], [9.961, 3.503, 15.674], [1.22, 5.065, 18.871], [3.922, 3.215, 19.028], [1.032, 1.154, 16.996], [3.456, 0.194, 17.976], [9.274, 6.382, 14.592], [4.785, 2.386, 16.831], [8.483, 6.865, 17.24], [7.26, 8.406, 21.267], [9.049, 1.988, 17.925], [2.196, 7.241, 20.953], [8.684, 6.353, 19.089], [0.125, 2.714, 17.245], [2.105, 0.813, 13.743], [2.909, 2.18, 14.407], [2.93, 5.698, 18.489], [9.129, 2.057, 20.776], [8.926, 5.143, 16.024], [6.012, 9.419, 15.739], [7.373, 8.75, 17.088], [4.394, 4.987, 12.981], [8.486, 10.095, 20.52], [4.324, 10.119, 13.527], [2.028, 9.919, 17.148], [5.333, 8.422, 14.294], [7.508, 7.95, 19.211], [9.878, 4.881, 17.842], [4.126, 7.131, 17.674], [0.648, 3.167, 19.138], [1.922, 4.592, 20.685], [0.972, 9.22, 18.532], [4.108, 8.031, 19.227]]}, "structure_after_r2SCAN": {"cell_angstrom": [10.5, 10.5, 32.0], "elements": "O Si O O O O O O O O O O O Si Si Si O O Si Si O O O O Si Si O Si Si O Si O Si O O O O Si O Si Si O O O Si O O O O O Si O O O O O O O Si O Si O Si O O Si Si Si Si O O O O Hf O O O Hf O O O Hf O O Hf O O Hf Hf O O Hf O O O O Hf O O O O Hf Hf O Hf O Hf Hf O Hf O O O Hf O O Hf O O Hf O O O Hf Hf O Hf O O O O Hf Hf O O Hf O O O O O Hf O O Nb O O O Nb O O O O O O Nb O O O O O O Nb O O Nb Nb Nb O O O Nb O Nb O O O Nb Nb O O Nb O O O O", "tags": "100110001110111100110010000011100110110001111101011010011110000111001100121121222111221122211111122121222221211212221121221121112212211221112221111111111111111111111111111111111111111111", "positions_angstrom": [[6.091, 8.736, 12.494], [8.002, 7.991, 6.346], [7.133, 3.147, 7.717], [7.846, 6.611, 9.741], [1.722, 5.631, 13.233], [8.863, 3.274, 5.809], [6.727, 7.056, 5.959], [1.797, 2.548, 8.796], [10.276, 6.633, 11.72], [3.184, 6.458, 11.267], [3.815, 4.056, 10.476], [3.029, 1.208, 6.882], [0.671, 9.184, 11.898], [5.38, 10.185, 12.275], [10.056, 2.522, 12.357], [3.226, 6.078, 12.864], [7.755, 9.486, 5.684], [6.931, 1.698, 5.46], [5.015, 4.387, 11.543], [1.668, 9.989, 10.872], [6.109, 5.636, 8.092], [7.339, 0.576, 7.82], [10.498, 2.31, 10.823], [2.779, 5.827, 8.698], [5.842, 5.8, 6.505], [6.678, 1.872, 8.587], [9.803, 2.257, 8.265], [6.895, 0.259, 6.262], [4.29, 9.014, 9.826], [1.194, 3.292, 16.866], [0.599, 5.308, 12.095], [10.271, 7.116, 8.477], [10.006, 3.238, 6.946], [8.821, 3.984, 20.406], [5.944, 3.185, 11.986], [5.298, 10.439, 6.264], [5.923, 5.474, 10.796], [7.054, 2.071, 11.717], [10.113, 4.796, 7.392], [2.876, 5.554, 7.098], [8.895, 7.682, 9.135], [7.181, 1.92, 10.107], [8.466, 2.321, 12.423], [4.932, 10.185, 10.746], [9.893, 8.198, 11.786], [0.427, 1.569, 13.363], [8.03, 8.326, 7.931], [1.282, 4.823, 10.693], [1.516, 6.285, 6.513], [5.144, 6.303, 20.88], [8.274, 7.396, 14.234], [4.183, 9.732, 8.429], [6.499, 0.787, 12.489], [0.881, 2.665, 6.297], [4.234, 6.1, 6.374], [9.222, 8.652, 10.377], [3.682, 7.229, 13.888], [2.744, 8.892, 10.333], [2.754, 5.27, 10.203], [3.01, 3.944, 6.904], [10.464, 6.344, 7.053], [6.355, 4.455, 5.69], [4.367, 0.51, 7.467], [10.257, 4.09, 12.698], [0.878, 0.234, 9.631], [6.251, 6.406, 9.533], [2.219, 2.569, 7.216], [7.271, 3.165, 6.104], [0.456, 1.813, 9.378], [5.249, 7.707, 9.647], [9.401, 7.14, 6.047], [5.075, 1.674, 8.37], [1.716, 9.776, 14.863], [8.497, 9.173, 25.881], [3.27, 9.075, 22.485], [-0.341, 9.143, 21.686], [4.997, 7.709, 24.487], [8.653, 5.126, 22.213], [1.497, -0.068, 24.301], [1.498, 2.458, 24.489], [6.748, -0.034, 26.256], [4.528, 0.642, 18.365], [-0.378, 1.037, 22.626], [3.119, 3.845, 22.296], [6.746, 6.591, 24.777], [3.246, 5.217, 26.248], [2.376, 7.577, 16.411], [3.151, 2.387, 20.831], [1.498, 9.174, 25.882], [3.248, 8.025, 26.308], [8.495, -0.073, 24.298], [4.93, -0.214, 22.162], [6.667, 1.025, 22.484], [6.92, 3.911, 22.203], [1.852, 8.97, 20.474], [6.802, 8.928, 22.533], [6.947, 2.91, 20.408], [3.248, -0.033, 26.252], [1.498, 7.708, 24.49], [6.853, 6.378, 22.649], [4.998, 5.184, 24.296], [1.458, 5.094, 22.211], [3.247, 1.342, 24.782], [8.497, 2.452, 24.492], [4.998, 3.926, 25.878], [6.744, 2.777, 26.307], [3.246, 6.593, 24.779], [-0.254, 2.388, 20.98], [6.746, 8.025, 26.304], [3.378, 7.611, 20.996], [3.297, 1.148, 22.638], [-0.251, 2.774, 26.307], [6.024, 9.689, 18.107], [4.998, 9.176, 25.881], [8.499, 7.704, 24.489], [-0.255, 5.215, 26.257], [8.389, -0.17, 22.155], [3.275, 6.318, 22.648], [8.501, 5.176, 24.296], [1.502, -0.316, 22.12], [1.492, 5.181, 24.298], [3.248, 2.776, 26.307], [6.791, 4.372, 19.0], [0.216, 7.839, 20.157], [-0.253, 6.587, 24.782], [-0.302, 6.001, 19.011], [4.994, 4.813, 22.22], [8.4, 9.139, 17.874], [-0.252, 8.024, 26.309], [6.747, 5.218, 26.248], [4.199, 0.662, 20.399], [1.497, 3.925, 25.88], [6.746, 1.34, 24.782], [-0.224, 6.344, 22.666], [1.419, 1.225, 20.835], [-0.252, 1.339, 24.781], [4.997, 2.459, 24.487], [5.116, 8.781, 20.703], [6.282, 1.454, 19.124], [-0.206, 3.792, 22.458], [5.0, -0.067, 24.3], [8.498, 3.924, 25.881], [-0.255, -0.036, 26.253], [6.686, 6.977, 14.076], [3.2, 2.949, 16.732], [4.985, 3.329, 20.758], [8.27, 8.286, 15.583], [6.882, 4.166, 15.451], [7.661, 0.026, 18.866], [5.294, 6.962, 16.782], [2.379, 0.581, 11.852], [8.442, 6.597, 20.694], [3.961, 4.581, 16.446], [8.918, 8.318, 13.064], [9.361, 2.878, 15.416], [0.68, 4.364, 18.601], [3.245, 2.404, 18.643], [0.443, 0.472, 16.677], [2.928, -0.499, 17.745], [9.071, 6.001, 14.46], [4.511, 1.64, 16.63], [7.958, 6.232, 17.021], [6.659, 7.635, 21.081], [8.484, 1.288, 17.69], [1.593, 6.503, 20.74], [8.133, 5.62, 18.856], [-0.47, 2.048, 16.968], [2.121, 0.718, 13.788], [2.832, 2.018, 14.845], [2.271, 5.128, 18.203], [8.504, 1.278, 20.517], [8.494, 4.625, 15.71], [5.831, 9.112, 15.645], [6.965, 8.108, 17.013], [4.328, 4.895, 12.928], [7.825, 9.333, 20.399], [4.275, 10.062, 13.474], [1.523, 9.284, 16.884], [5.27, 8.244, 14.13], [6.916, 7.216, 18.963], [9.295, 4.22, 17.582], [3.574, 6.453, 17.316], [0.039, 2.446, 18.873], [1.334, 3.836, 20.418], [0.486, 8.571, 18.25], [3.584, 7.247, 18.93]]}, "run_times": ["melt and quench of 2 cells with the learned potential PET-MAD, 64 runs (186 atoms): 3,165 to 6,610 s each on 4 vCPUs (AMD EPYC, Intel Xeon).", "r²SCAN relaxation, 128 runs (186 atoms): 113 to 1,153 s each on 16 vCPUs (AMD EPYC, Intel Xeon).", "HSE06 single point, 4 runs (186 atoms): 591 to 1,228 s each on 16 vCPUs (AMD EPYC, Intel Xeon)."]}